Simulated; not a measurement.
{"formula": "InPO4", "space_group": "Cmcm", "property": "Bader charges", "method": {"name": "r²SCAN, with Bader's analysis of the density", "program": "our DFT code", "known_error": "In our tests on over 100 crystals, our DFT code's and VASP's mean charges of an element differed by 0.01 e in the median, and by about 0.3 e at most, in perchlorates, where our DFT code's match a calculation with all the electrons."}, "notes": ["A Bader charge is not an oxidation state: in a salt it's usually smaller, and in an alloy it also counts how the atoms share the space.", "Our own script averages the atoms' charges, and gives any maximum of the density on a bond between two like atoms of a non-metal or metalloid to those atoms.", "The remaining notes are on the crystal's structure and ground state.", "A crystal with this formula and space group has been made, but this one began from another, predicted structure, and needn't have the same arrangement of atoms.", "The gap in r²SCAN is typically 20 to 30% too narrow, by our tests."], "structure": {"cell": {"a": 6.588, "b": 6.949, "c": 6.412}, "sites": [["In", "4c", 0, 0.0984, 0.25], ["P", "4c", 0, 0.6687, 0.25], ["O", "8f", 0, 0.1879, 0.5637], ["O", "8g", 0.1869, 0.5407, 0.25]], "relaxed_in": "r²SCAN", "starting_structure": "a calculated one from the Alexandria database"}, "values": {"mean_charges_e": {"In": 2.13, "P": 3.89, "O": -1.51}, "mean_basin_volumes_Å3": {"In": 12.0, "P": 2.8, "O": 14.7}}, "ground_state": {"method": "r²SCAN", "program": "our DFT code", "energy_above_hull_meV_per_atom": 53, "magnetic_order": "none"}, "notes_on_the_results": {"notes": ["The remaining notes are on the crystal's structure and ground state.", "The crystal lies 53 meV per atom above another structure of this formula, a measured one (COD 2310636) in space group Cmcm too but with its atoms arranged differently."]}, "run_times": {"this_property": ["Our DFT code, r²SCAN single point with Bader charges (12 atoms, 256 k-points): 21 s on 4 vCPUs (Intel Xeon)."]}}